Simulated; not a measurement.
{"formula": "ZrV2Pd9", "space_group": "R-3m", "property": "Bader charges", "method": {"name": "r²SCAN, with Bader's analysis of the density", "program": "our DFT code", "known_error": "In our tests on over 100 crystals, our DFT code's and VASP's mean charges of an element differed by 0.01 e in the median, and by about 0.3 e at most, in perchlorates, where our DFT code's match a calculation with all the electrons."}, "notes": ["A Bader charge is not an oxidation state: in a salt it's usually smaller, and in an alloy it also counts how the atoms share the space.", "Our own script averages the atoms' charges, and gives any maximum of the density on a bond between two like atoms of a non-metal or metalloid to those atoms.", "Electrons between the atoms, as in an electride, count as an atom's unless the density has a maximum there.", "The remaining notes are on the crystal's structure and ground state.", "r²SCAN can give a metal moments that are too large, or that the real one lacks, and can choose the wrong order."], "structure": {"cell": {"a": 5.553, "c": 20.357}, "sites": [["Zr", "3a", 0, 0, 0], ["V", "6c", 0, 0, 0.2198], ["Pd", "9e", 0.5, 0, 0], ["Pd", "18h", 0.1667, 0.8333, 0.1119]], "relaxed_in": "r²SCAN", "starting_structure": "a calculated one, made by putting other elements into a structure from the Materials Project or the Crystallography Open Database and relaxing it with the learned potential PET-OMat"}, "values": {"mean_charges_e": {"Zr": 1.81, "V": 1.25, "Pd": -0.48}, "mean_basin_volumes_Å3": {"Zr": 12.0, "V": 10.4, "Pd": 16.5}}, "ground_state": {"method": "r²SCAN", "program": "our DFT code", "energy_above_hull_meV_per_atom": 5, "magnetic_order": "antiferromagnetic"}, "run_times": {"this_property": ["Our DFT code, r²SCAN single point with Bader charges (24 atoms, 392 k-points, spin-polarised): 2.2 min on 16 vCPUs (AMD EPYC)."]}}